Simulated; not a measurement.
{"formula": "CaTi2Al20", "space_group": "Fd-3m", "property": "optical response and colour of a metal", "method": {"name": "r²SCAN", "program": "dft", "known_error": "In our tests on 21 metals, its reflectance near 633 nm missed the measured one by 4 percentage points in the median, but by 19 to 28 in copper, TiN and AuAl₂, and in an earlier test by 38 in VN."}, "notes": ["The spectrum is that of independent particles, without local fields or spin–orbit coupling. The free electrons' damping isn't calculated, but taken as 0.1 eV. The transitions between bands are smeared by 0.1 eV, and their lifetimes, which would smooth peaks and dips, are left out.", "A reflectance is a flat surface's at normal incidence, and the colour is that of its mirror reflection in daylight. They and ε are means over polarisations. The film is free-standing and has that mean ε, and the sunlight is AM1.5G. The sphere is far smaller than the wavelength, and a value for a range is a mean over photon energy.", "The lowest plasmon is taken as the first energy at which ε₁ rises through zero with an ε₂ under 2, or under 5 if that zero is sharp. The strongest peak of energy loss can lie far higher. Over 8 eV ε₁ often grazes zero, so the plasmon can be many eV wide, and another zero could have counted. Its energy hasn't been tested against measurement."], "structure": {"origin_choice": 2, "cell": {"a": 14.601}, "sites": [["Ca", "8a", 0.125, 0.125, 0.125], ["Ti", "16d", 0.5, 0.5, 0.5], ["Al", "16c", 0, 0, 0], ["Al", "48f", 0.4863, 0.125, 0.125], ["Al", "96g", 0.0593, 0.0593, 0.325]], "relaxed_in": "r²SCAN", "starting_structure": "a guess, made by putting other elements into another crystal's structure, and relaxing or resizing it with learned potentials"}, "values": {"unscreened_plasma_energy_of_free_electrons_eV": 2.95, "lowest_plasmon_eV": 15.78, "interband_onset_eV": null, "reflectance_percent": {"450 nm": 70, "550 nm": 71, "633 nm": 73, "650 nm": 73}, "permittivity_at_633_nm": {"ε1": -19, "ε2": 34}, "interband_ε2": {"0.5 eV": 117, "0.75 eV": 121, "1 eV": 107, "1.25 eV": 73, "1.5 eV": 47, "2 eV": 32, "3 eV": 17, "5 eV": 6.6}, "plasmonic_quality_−ε1/ε2_at_633_nm": 0.56, "colour_CIELAB": {"L*": 88, "a*": 0, "b*": 1, "C*": 1}, "sunlight_absorbed_by_an_opaque_piece_percent": 26, "daylight_through_a_10_nm_film_percent": 12, "absorption_of_a_small_sphere_in_water_um2_per_um3": {"400 to 700 nm": 9.2, "700 to 1350 nm": 2.2}, "mean_interband_ε2_from_800_to_2500_nm": 94}, "ground_state": {"method": "r²SCAN", "program": "dft", "energy_above_hull_meV_per_atom": 0, "magnetic_order": "none"}, "notes_on_the_results": {"notes": ["The mean ε₁ first rises through zero at 0.43 eV, but with an ε₂ of 146 that is too damped to count as a plasmon. The lowest zero that is sharp, or has little loss, is the plasmon at 15.78 eV.", "The mean ε₂ of the transitions between bands is already over 1 at 0.3 eV, the lowest energy that is looked at, so no onset is given. A clear window, in which it stays under 1 just above the plasmon, is looked for only where the plasmon lies under 5 eV.", "The absorption of a small sphere of it in water has no strong, clear peak between 0.5 and 5 eV, but rises to 43 μm² per μm³ by 5 eV. The sphere's plasmon needs ε₁ near −3.5 and a small ε₂."]}, "run_times": {"this_property": ["r²SCAN single point with independent-particle optics (46 atoms, 5×5×5 k-mesh, 354 bands, k·p interpolation between the k-points): 64 s on 16 vCPUs (AMD EPYC)."]}}